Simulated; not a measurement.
{"formula": "Ag5AuSe3", "space_group": "P-1", "property": "Mössbauer parameters", "of": {"nucleus": "197Au"}, "method": {"name": "r²SCAN", "program": "dft", "known_error": "Those of linear gold(I) were 11 to 38% too small, and those of square-planar gold(III) up to 1.9 mm/s off, most of all where the measured one is near zero."}, "notes": ["Spin–orbit coupling is left out, which can move the gradients at and beside Au. In our tests it moved some heavy elements' by next to nothing, and Bi's in Bi₂Se₃ by over half.", "The remaining notes are on the crystal's structure and ground state.", "r²SCAN puts Cu's and Ag's filled d levels too high, so such a compound's gap is typically 0.6 to 1.1 eV too narrow, and can close."], "structure": {"cell": {"a": 6.141, "b": 7.908, "c": 9.223, "alpha": 108.57, "beta": 94.65, "gamma": 109.69}, "sites": [["Ag", "2i", 0.0466, 0.6114, 0.397], ["Ag", "2i", 0.0673, 0.6538, 0.9392], ["Ag", "2i", 0.2453, 0.9677, 0.2532], ["Ag", "2i", 0.3916, 0.3204, 0.5318], ["Ag", "2i", 0.3894, 0.2966, 0.005], ["Au", "2i", 0.1103, 0.8594, 0.7098], ["Se", "1a", 0, 0, 0], ["Se", "1b", 0, 0, 0.5], ["Se", "2i", 0.3463, 0.6562, 0.1999], ["Se", "2i", 0.3851, 0.6818, 0.712]], "relaxed_in": "r²SCAN", "starting_structure": "a calculated one from the Alexandria database"}, "values": {"sites": {"Au": {"isomer_shift_mm_per_s": null, "quadrupole_splitting_mm_per_s": 2.71, "Vzz_1e21_V_per_m2": 24.6, "asymmetry": 0.48, "Vzz_axis": "at 85° to its shortest bond (to Se)"}}}, "ground_state": {"method": "r²SCAN", "program": "dft", "energy_above_hull_meV_per_atom": 99, "magnetic_order": "none"}, "notes_on_the_results": {"notes": ["The parameters are for atoms at rest. Velocities are for the γ ray of 77.3 keV. The splitting has the sign of eQVzz, for the ground level's tabulated quadrupole moment Q of +547 mb (Stone, IAEA, INDC(NDS)-0833, 2021).", "At Au the isomer shift comes out as −0.42 mm/s.", "By Löwdin's projections in the DFT code, Au's d orbitals hold 9.77 electrons, and dxy + dx²−y² − (dxz + dyz)/2 − dz² is −0.05, with z along the axis of Vzz. These counts move charge from anions to cations, so they compare only between sites with like neighbours, and to about 0.03 electron. A positive imbalance makes Vzz more positive, but uneven p orbitals, which aren't counted, often outweigh it.", "The isomer shift is against a source in Pt, from the density at the nucleus by a straight line that is fitted to the measured shifts of 12 sites. It misses those by nearly a fifth of their range, so the shift isn't given as a value."]}, "run_times": {"this_property": ["r²SCAN single point with electric field gradients (18 atoms, 528 k-points): 2.3 min on 16 vCPUs (Intel Xeon).", "r²SCAN single point with electric field gradients on a coarser k-mesh as a check (18 atoms, 240 k-points): 2.0 min on 16 vCPUs (Intel Xeon).", "r²SCAN single point (18 atoms, 240 k-points): 1.8 min on 16 vCPUs (Intel Xeon).", "Together these used 99 vCPU-minutes."]}}